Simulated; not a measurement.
{"material": "amorphous Zr₇₇Ni₉P₈Ta₆", "family": "amorphous metals", "design": {"base": "Zr", "second": "Ni", "second_percent": 9, "third": "P", "third_percent": 8, "fourth": "Ta", "fourth_percent": 6}, "nominal_atomic_percent": {"Ni": 9.0, "P": 8.0, "Ta": 6.0, "Zr": 77.0}, "method": "One cell of this glass, which learned potentials quenched from the melt and DFT then relaxed. One cell's values scatter about the glass's. So fast a quench leaves more disorder than a real glass has, and the composition may really crystallise or unmix. VASP then calculated the cells in r²SCAN at one k-point, without spin. A cell counts as relaxed if no force is over 0.15 eV/Å. For the moduli, our DFT code relaxed the atoms of this cell further, to a tolerance of 0.01 eV/Å, in r²SCAN at one k-point, at VASP's volume and with spin treated as in VASP. Atoms moved by up to 0.89 Å, so the moduli are of a slightly different structure from the other values'. Our DFT code then relaxed the atoms again under each of six strains, at ±1%. A cell gives no moduli if an atom then moves by over 0.15 Å. One k-point is coarse for a metal, so a finer mesh could move the moduli either way. The moduli are Voigt's averages, an upper bound. Neighbours are counted within the mean of their solid-angle shells (but within 0.4 Å of the sum of their covalent radii for a pair of B or P with B, Si, P or Ge), and their means are over the atoms. The mean bond length averages each kind of bond's median. The formation energy is from the elements' crystals and molecules, whose runs had their own cutoff and k-meshes, with no correction.", "check_against_measurements": {"summary": "Against measurements on amorphous metals, this method's mean error, and its root-mean-square error in a change, were: density 3% high and 9% (31 cases); Young's modulus 9% low and 17% (58 cases, and 2 with no value). Over amorphous materials of all sorts, they were 1% high and 2% for 50 bond lengths, and 1% high and 13% for 53 coordination numbers. No formation energy or thermal conductivity was compared. Magnetisations were compared almost only for alloys rich in Fe, Co and Ni. The spins start parallel, so a dilute alloy can keep a moment here and really be no ferromagnet, as Co₄₅Y₅₅ did, with 0.12 T. Moduli for which DFT relaxed the atoms under strain, as here, weren't compared with measurements. In those that were, a learned potential proposed how the atoms shift, which relaxes them less fully, and so gives stiffer values. So this record's method is probably further below measured moduli, on average, than that comparison shows.", "properties": {"density": {"bar": "missed, with an error in a change of 9%, against a bar of 5.5% and 80% for predicting no change", "least_change_taken_as_resolved": "10%"}, "Young's modulus": {"bar": "unchecked", "least_change_taken_as_resolved": "22%"}}}, "atoms_in_the_cell": {"Ni": 9, "P": 8, "Ta": 6, "Zr": 77}, "density_g_per_cm3": 7.066, "youngs_modulus_gpa": 79.716, "mean_coordination": 12.1, "mean_bond_length_angstrom": 3.091, "formation_energy_ev_per_atom": -0.217, "bulk_modulus_gpa": 107.116, "shear_modulus_gpa": 28.967, "failures": [], "structure_from_the_learned_potential": {"cubic_cell_side_angstrom": 12.784, "positions_angstrom": {"Ni": [[11.429, 2.788, 0.537], [0.847, 4.733, 9.983], [11.861, 6.498, 1.83], [2.544, 2.133, 2.077], [6.532, 8.212, 1.323], [7.744, 4.943, 0.663], [6.301, 9.072, 10.886], [2.5, 8.807, 4.013], [5.488, 10.868, 7.488]], "P": [[9.465, 0.06, 1.73], [4.585, 3.872, 11.067], [0.053, 6.065, 6.459], [6.853, 6.829, 4.541], [11.494, 11.411, 9.854], [0.929, 2.459, 6.83], [8.543, 6.756, 9.368], [4.399, 6.389, 7.797]], "Ta": [[10.483, 9.143, 3.295], [8.865, 10.363, 1.373], [1.894, 8.49, 11.152], [3.615, 4.502, 2.529], [3.584, 12.137, 8.638], [1.914, 2.92, 4.416]], "Zr": [[2.091, 12.591, 3.585], [11.987, 3.83, 5.181], [10.252, 5.152, 0.22], [12.006, 0.978, 8.663], [5.471, 2.592, 0.748], [2.247, 10.282, 1.127], [0.435, 8.545, 2.48], [12.139, 8.642, 6.452], [8.794, 2.486, 0.877], [11.264, 6.6, 4.301], [12.707, 10.223, 11.858], [3.717, 1.933, 6.65], [7.181, 9.653, 3.601], [7.736, 11.703, 6.555], [8.627, 7.045, 2.429], [11.85, 3.937, 8.184], [3.468, 10.919, 11.271], [0.312, 7.04, 8.975], [2.328, 6.622, 1.058], [0.014, 10.77, 4.656], [8.823, 1.883, 3.957], [1.038, 10.21, 8.738], [6.672, 2.49, 5.949], [3.061, 5.952, 10.248], [1.067, 0.637, 0.593], [4.646, 5.013, 5.337], [6.186, 10.549, 0.394], [4.54, 1.142, 10.892], [8.763, 4.82, 5.352], [10.739, 8.739, 9.533], [6.502, 1.172, 8.5], [6.045, 6.295, 10.089], [4.193, 8.872, 9.022], [12.603, 2.8, 11.169], [4.719, 2.013, 3.656], [4.399, 8.227, 12.361], [10.945, 0.187, 12.138], [6.708, 4.446, 2.985], [8.086, 7.49, 11.959], [1.438, 12.674, 6.788], [7.175, 3.436, 11.18], [11.735, 1.41, 2.618], [7.644, 0.281, 12.21], [10.298, 6.446, 7.417], [9.796, 2.455, 10.518], [1.714, 6.011, 4.217], [9.677, 11.709, 4.173], [0.2, 6.124, 12.068], [10.793, 11.187, 7.178], [5.381, 8.663, 6.032], [2.938, 10.413, 6.08], [8.917, 8.481, 5.67], [10.084, 4.197, 2.845], [8.345, 4.058, 8.425], [4.092, 0.021, 1.092], [5.139, 12.373, 5.351], [5.265, 5.599, 0.297], [6.207, 11.378, 9.926], [2.475, 3.569, 12.578], [6.88, 12.664, 2.627], [1.305, 12.763, 10.548], [2.2, 4.728, 7.211], [11.796, 11.24, 1.792], [2.266, 2.596, 9.29], [10.8, 8.293, 0.276], [7.016, 6.383, 7.199], [0.406, 4.203, 2.048], [9.048, 12.509, 9.361], [11.938, 0.844, 5.461], [9.473, 1.57, 6.95], [5.123, 3.894, 8.457], [10.618, 5.493, 10.313], [2.341, 7.679, 6.67], [4.646, 7.288, 3.028], [9.118, 10.377, 11.35], [7.729, 9.119, 8.524], [4.417, 10.439, 3.11]]}}, "structure_relaxed_by_dft": {"cubic_cell_side_angstrom": 12.782, "positions_angstrom": {"Ni": [[11.494, 2.79, 0.527], [0.916, 4.694, 10.001], [11.868, 6.517, 1.853], [2.508, 2.149, 2.043], [6.512, 8.336, 1.213], [7.802, 4.885, 0.57], [6.301, 9.105, 11.05], [2.584, 8.706, 3.95], [5.431, 10.816, 7.486]], "P": [[9.438, 0.065, 1.714], [4.69, 3.91, 11.161], [0.036, 6.086, 6.461], [6.845, 6.856, 4.572], [11.5, 11.385, 9.828], [0.88, 2.417, 6.794], [8.556, 6.71, 9.378], [4.402, 6.304, 7.87]], "Ta": [[10.473, 9.181, 3.346], [8.781, 10.331, 1.439], [1.88, 8.539, 10.979], [3.652, 4.585, 2.554], [3.629, 12.336, 8.549], [1.975, 3.025, 4.423]], "Zr": [[2.111, 12.737, 3.576], [11.976, 3.842, 5.186], [10.317, 5.248, 0.266], [11.898, 0.962, 8.583], [5.655, 2.527, 0.756], [2.228, 10.308, 1.179], [0.445, 8.532, 2.546], [12.161, 8.646, 6.394], [8.867, 2.499, 0.796], [11.226, 6.586, 4.314], [12.73, 10.28, 11.859], [3.699, 2.024, 6.655], [7.092, 9.681, 3.663], [7.609, 11.523, 6.554], [8.554, 7.118, 2.403], [11.813, 3.937, 8.174], [3.462, 10.94, 11.278], [0.254, 6.981, 8.968], [2.316, 6.6, 1.161], [0.014, 10.838, 4.61], [8.856, 2.008, 3.886], [0.951, 10.168, 8.655], [6.691, 2.46, 5.902], [3.092, 5.932, 10.28], [1.048, 0.61, 0.513], [4.647, 4.991, 5.371], [6.065, 10.674, 0.439], [4.516, 1.19, 10.886], [8.822, 4.875, 5.337], [10.735, 8.673, 9.65], [6.547, 1.127, 8.491], [6.091, 6.229, 10.14], [4.3, 8.788, 9.072], [12.578, 2.887, 11.162], [4.745, 2.141, 3.64], [4.343, 8.148, 12.28], [10.976, 0.169, 12.093], [6.765, 4.493, 2.982], [8.132, 7.47, 11.957], [1.471, 12.623, 6.743], [7.258, 3.388, 11.069], [11.783, 1.4, 2.57], [7.603, 0.293, 12.182], [10.299, 6.477, 7.42], [9.789, 2.289, 10.487], [1.76, 6.07, 4.304], [9.638, 11.756, 4.19], [0.247, 6.224, 12.021], [10.718, 11.142, 7.15], [5.316, 8.59, 6.084], [2.949, 10.319, 5.926], [8.925, 8.501, 5.695], [10.148, 4.167, 2.81], [8.433, 3.954, 8.276], [4.066, 0.149, 1.115], [4.951, 12.46, 5.427], [5.404, 5.642, 0.361], [6.13, 11.344, 9.919], [2.558, 3.56, 12.638], [6.828, 12.73, 2.685], [1.274, 12.687, 10.429], [2.176, 4.693, 7.245], [11.726, 11.224, 1.806], [2.126, 2.459, 9.219], [10.821, 8.354, 0.322], [7.018, 6.334, 7.215], [0.436, 4.26, 2.114], [8.978, 12.317, 9.362], [11.874, 0.847, 5.384], [9.398, 1.343, 6.858], [5.174, 3.833, 8.489], [10.566, 5.37, 10.334], [2.325, 7.654, 6.905], [4.701, 7.336, 3.001], [9.094, 10.354, 11.434], [7.744, 9.093, 8.617], [4.378, 10.532, 3.085]]}}, "run_times": ["tight r²SCAN relaxation in our DFT code, 6 runs (100 atoms): 46 to 366 s each on 16 vCPUs (AMD EPYC, Intel Xeon).", "r²SCAN relaxations in our DFT code at a strain of each sign, 22 runs (100 atoms): 102 to 397 s each on 16 vCPUs (AMD EPYC, Intel Xeon)."]}